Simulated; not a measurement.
{"formula": "Sr4AsBr5", "space_group": "C2/m", "property": "refractive index and optical absorption", "method": {"name": "r²SCAN+rVV10 by independent particles, moved to HSE06's gap, without excitons, local fields, phonons or spin–orbit coupling", "program": "dft", "known_error": "In our tests on 54 crystals with direct gaps over 1.2 eV, it missed the refractive index measured below the gap by 3% on average, while Abbe numbers were about a quarter too high, and absorption near the edge was often only half the measured."}, "notes": ["The onsets share the error of HSE06's gap. In our tests on 150 semiconductors to which it gave 1 to 4 eV, HSE06 missed the measured gap by 0.3 eV on average, and was up to about 1 eV too narrow in ionic ones.", "Coordinates of k are in the reciprocal axes of the conventional cell.", "The remaining notes are on the crystal's structure and ground state.", "The gap of a halide in r²SCAN+rVV10 is typically 25 to 35% too narrow, by our tests."], "structure": {"cell": {"a": 19.257, "b": 4.507, "c": 8.607, "beta": 108.7}, "sites": [["Sr", "4i", 0.168, 0, 0.1256], ["Sr", "4i", 0.497, 0, 0.7568], ["As", "2a", 0, 0, 0], ["Br", "2c", 0, 0, 0.5], ["Br", "4i", 0.3318, 0, 0.1305], ["Br", "4i", 0.3285, 0, 0.6358]], "relaxed_in": "r²SCAN+rVV10", "starting_structure": "a calculated one from the Alexandria database"}, "values": {"refractive_index_at_long_wavelengths": 1.94, "electronic_permittivity": 3.76, "refractive_index_at_589_nm": 2.04, "refractive_index_at_589_nm_by_polarisation": {"nearly perpendicular to the ab plane": 2.0, "at 4° from a": 2.04, "along b": 2.09}, "birefringence_at_long_wavelengths": 0.04, "birefringence_at_589_nm": 0.085, "abbe_number": null, "onset_of_direct_absorption_at_1_per_μm_eV": 2.63, "onset_above_band_gap_eV": 0.02, "onset_of_direct_absorption_at_10_per_μm_eV": 3.49, "direct_absorption_at_589_nm_per_μm": 0, "efficiency_of_an_ideal_solar_cell_0.5_μm_thick_by_direct_absorption_percent": 9.6}, "ground_state": {"method": "r²SCAN+rVV10", "program": "dft", "energy_above_hull_meV_per_atom": 20, "magnetic_order": "none"}, "notes_on_the_results": {"notes": ["Every transition is moved up by 0.45 eV, which makes the least direct gap 2.63 eV, as in HSE06. The band gap in HSE06 is 2.61 eV, and without phonons nothing is absorbed between the two.", "The transition across r²SCAN+rVV10's least direct gap, at the zone-boundary point k = (1, 0, 0), is allowed: its Kane energy 2|p|²/m is 1.08 eV, as a mean over polarisations.", "Some polarisation reaches 1 per μm at 2.63 eV, and at 3.21 eV all of them do, a spread of 0.58 eV. The first polarisation lies along b and the last perpendicular to the bc plane, 90° apart.", "Up to 10 eV, the mean ε₂, smoothed by 0.1 eV, has peaks of 2.9 at 4.0 eV and 4.3 at 8.0 eV.", "The mean index rises by 0.1366 from 656 to 486 nm, for an Abbe number of 7.7, which doesn't count, since the crystal absorbs at or near those wavelengths.", "Sunlight (AM1.5G) offers 5.0 mA/cm² above the band gap of 2.61 eV, of which a film 500 nm thick on a mirror, with no reflection at its front, absorbs 4.5. With only the radiative loss of a perfect absorber with that gap, a film's efficiency would be 9.6%."]}, "run_times": {"this_property": ["HSE06 single point with band energies (10 atoms, 36 k-points, bands at 5 k-points): 12 s on 16 vCPUs (AMD EPYC).", "r²SCAN+rVV10 single point with independent-particle optics (10 atoms, 48 k-points, 126 bands, k·p interpolation between the k-points): 80 s on 4 vCPUs (Intel Xeon).", "r²SCAN+rVV10 single point with independent-particle optics (10 atoms, 48 k-points, 1 k-point for the optics, 41 empty bands): 60 s on 4 vCPUs (Intel Xeon).", "Together these used 13 vCPU-minutes."]}}